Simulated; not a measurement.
{"material": "Cr(110) on TaN-ended TaN(11−21) (ε-TaN structure)", "family": "metal films on conducting carbides and nitrides", "design": {"metal": "Cr(110)", "substrate": "epsilon-TaN(11-21):TaN"}, "interface": "Cr(110) on TaN-ended TaN(11−21) (ε-TaN structure)", "metal_structure": "bcc", "model": "A clean film on a clean face, at 0 K. It is strained to a common cell with at least six of its atoms to a layer, and never to a smaller one or a multiple of that, even where the two lattices match, so it usually meets the face at many different sites. The work of adhesion is the work to part them, or twice the metal's surface energy if that is less. The contact angle follows from it by the Young–Dupré equation.", "method": "r²SCAN+rVV10 with PAW at 450 eV, in our DFT code. The learned potential PET-MAD searched for the face's reconstruction and the film's placing, and DFT relaxed the lowest that it found, with the ceramic's lower half held and the film's outer layers rigid. There is no dipole correction. Each material's crystal and surface energy, and an insulator's band edges, were calculated once beforehand, and aren't among this design's timed runs.", "check_against_measurements": {"summary": "The work of adhesion was compared with published wetting, mostly read at second hand (Samsonov 1980, Xiao 1996, Nicholas 1998, Frage 2002, and others). Nearly all is of liquid drops, whose works were divided by 0.78, the median ratio of the liquids' measured tensions to the calculated surface energies. Only six pairs on these crystals were scored, too few for a verdict. Changes between Ag, Cu, Co and Ni on TiN were 0.89 J/m² off, against 1.68 for predicting none. The one change of substrate was 2.7 J/m² off, against a single doubtful angle for Co on ZrN, so the least change is supported only for a change of metal. On TiN and TiC, Ag, Cu, Co and Sn came out 0.5 to 1.2 J/m² too high. Pairs that reacted in the laboratory or were disputed were left out, though some are allowed here, such as Co on TiC. The angle was not scored, and the height is unchecked. Those six are all on the rock salt structure. Two that were found later, Cu on Mo₂C and Ag on Ti₂SnC, were missed by 0.1 and 0.2 J/m². The second was calculated to wet fully, so its value is just twice silver's surface energy. The other structures are unchecked, as are films of Sb, Bi and compounds.", "properties": {"work of adhesion": {"bar": "missed, with an error in a change of 1.30 J/m² where at most 0.45 was allowed, on 4 independent changes where 8 were needed", "least_change_taken_as_resolved": "1.5 J/m²"}}}, "warnings": ["This face's ending names its highest atoms, or an ionic crystal's highest cation, which needn't make up its whole outer plane.", "This method makes chromium far too magnetic, with 2.4 to 2.8 μB inside test films and a lattice constant of 2.945 Å in our DFT code, and 2.7 μB and 2.950 Å for the crystal in VASP, against a measured 0.62 μB and 2.884 Å (as quoted by Harris-Lee et al. 2021, arXiv:2103.02532). Held nonmagnetic, in cells of other strains, its surface energy was a quarter higher, and its work to part about 0.1 J/m² higher on three oxides and 1.0 higher on one nitride. So its values needn't be real chromium's.", "The pair was screened for reactions by a potential with no spin, which can miss this metal's."], "caution": "Some of these results are doubtful; see the notes after them.", "work_of_adhesion_J_per_m2": 3.49, "work_to_part_J_per_m2": 3.49, "work_to_part_before_sides_relax_J_per_m2": 4.29, "work_to_part_by_PET_MAD_J_per_m2": 3.79, "given_back_as_sides_relax_J_per_m2": {"film": 0.62, "ceramic": 0.18}, "contact_angle_degrees": 84, "metal_surface_energy_J_per_m2": 3.13, "ceramic_surface_energy_mean_of_both_faces_J_per_m2": 3.29, "first_layer_above_highest_ceramic_atom_angstrom": 2.07, "first_layer_to_nearest_ceramic_atom": {"Cr–Ta": {"least_angstrom": 2.57, "mean_angstrom": 2.79, "film_atoms": 12, "film_atoms_near_the_least": 10, "near_means_within_angstrom": 0.35}, "Cr–N": {"least_angstrom": 2.02, "mean_angstrom": 2.64, "film_atoms": 12, "film_atoms_near_the_least": 6, "near_means_within_angstrom": 0.35}}, "in_the_top_angstrom_of_a_cell_of_the_bare_face": "3 N and 3 Ta", "area_angstrom2": 70.0, "film_principal_strains": [0.0172, -0.065], "angle_as_laid_between_film_shortest_in_plane_bond_and_face_shortest_repeat_degrees": 11.5, "k_mesh": [3, 3, 1], "crystals": ["TaN is indexed in P-62m, with a = 5.189 Å, c = 2.904 Å, as DFT relaxed it. It started from the Crystallography Open Database's entry 2106407, which PET-MAD relaxed first."], "structure_relaxed_by_PET_MAD": {"cell_angstrom": [[5.101, 5.886, 0.0], [-6.792, 5.886, 0.0], [0.0, 0.0, 28.015]], "elements": ["Ta", "Ta", "N", "N", "N", "N", "N", "N", "Ta", "Ta", "Ta", "Ta", "Ta", "Ta", "N", "N", "N", "N", "N", "N", "Ta", "Ta", "Ta", "Ta", "Ta", "Ta", "N", "N", "N", "N", "N", "N", "Ta", "Ta", "Ta", "Ta", "Ta", "Ta", "N", "N", "N", "N", "N", "N", "Ta", "Ta", "Ta", "Ta", "Ta", "Ta", "N", "N", "N", "N", "N", "N", "Ta", "Ta", "Ta", "Ta", "Cr", "Cr", "Cr", "Cr", "Cr", "Cr", "Cr", "Cr", "Cr", "Cr", "Cr", "Cr", "Cr", "Cr", "Cr", "Cr", "Cr", "Cr", "Cr", "Cr", "Cr", "Cr", "Cr", "Cr", "Cr", "Cr", "Cr", "Cr", "Cr", "Cr", "Cr", "Cr", "Cr", "Cr", "Cr", "Cr", "Cr", "Cr", "Cr", "Cr", "Cr", "Cr", "Cr", "Cr", "Cr", "Cr", "Cr", "Cr"], "positions_angstrom": [[-2.614, 10.348, 6.257], [-1.768, 4.462, 6.257], [1.261, 1.68, 6.33], [0.416, 7.566, 6.33], [-1.729, 2.735, 5.5], [-2.574, 8.621, 5.5], [-3.124, 5.948, 6.574], [2.823, 5.948, 6.574], [-1.584, 7.543, 6.729], [-0.738, 1.657, 6.729], [0.792, 5.702, 6.825], [-5.154, 5.702, 6.825], [2.24, 2.652, 7.735], [1.394, 8.538, 7.735], [-1.734, 11.696, 8.11], [-0.888, 5.81, 8.11], [-2.775, 7.854, 8.535], [-1.929, 1.968, 8.535], [1.384, 4.321, 8.486], [-4.562, 4.321, 8.486], [-1.524, 9.669, 8.735], [-0.678, 3.783, 8.735], [3.004, 5.746, 8.731], [-2.943, 5.746, 8.731], [0.846, 0.976, 9.685], [0.0, 6.862, 9.685], [3.653, 4.223, 10.14], [-2.292, 4.222, 10.14], [-4.18, 6.249, 10.442], [1.761, 6.238, 10.452], [-0.015, 2.616, 10.46], [-0.85, 8.51, 10.45], [1.576, 4.077, 10.666], [-4.361, 4.089, 10.668], [-2.967, 8.03, 10.672], [-2.132, 2.134, 10.671], [-2.262, 11.108, 11.664], [-1.422, 5.225, 11.665], [-4.545, 8.506, 12.172], [1.432, 8.48, 12.175], [0.38, 4.569, 12.324], [-0.461, 10.48, 12.341], [-2.295, 6.914, 12.345], [3.626, 6.908, 12.329], [0.11, 2.437, 12.624], [-0.662, 8.32, 12.585], [-4.402, 6.409, 12.583], [1.556, 6.337, 12.625], [-3.638, 9.419, 13.816], [-2.894, 3.621, 13.822], [0.774, 0.971, 13.975], [0.009, 6.787, 13.98], [-1.74, 8.801, 14.346], [-1.165, 2.817, 14.588], [2.114, 5.13, 14.576], [-3.776, 5.412, 14.347], [-0.049, 4.682, 14.398], [-0.689, 10.61, 14.468], [-2.136, 6.711, 14.469], [3.799, 6.496, 14.397], [-3.59, 10.78, 16.435], [-0.84, 13.667, 15.771], [-5.89, 12.889, 15.78], [-3.252, 15.646, 16.436], [-8.175, 14.633, 16.34], [-5.58, 17.541, 16.341], [-1.366, 11.402, 16.689], [-3.769, 8.125, 16.429], [-3.545, 13.423, 16.546], [-5.747, 10.18, 16.551], [-5.858, 15.092, 16.429], [-8.052, 12.048, 16.692], [-2.346, 12.266, 18.45], [-4.852, 9.228, 18.388], [-4.613, 14.174, 18.385], [-7.062, 11.2, 18.454], [-6.866, 16.128, 18.429], [-9.394, 13.163, 18.43], [-2.454, 9.709, 18.408], [0.095, 12.699, 18.412], [-4.713, 11.759, 18.405], [-2.129, 14.67, 18.404], [-6.981, 13.68, 18.413], [-4.476, 16.618, 18.406], [-3.59, 10.729, 20.433], [-1.039, 13.672, 20.433], [-5.854, 12.691, 20.433], [-3.303, 15.634, 20.433], [-8.118, 14.653, 20.433], [-5.567, 17.596, 20.433], [-1.182, 11.219, 20.433], [-3.733, 8.276, 20.433], [-3.446, 13.181, 20.433], [-5.997, 10.238, 20.433], [-5.71, 15.143, 20.433], [-8.261, 12.2, 20.433], [-2.314, 12.2, 22.515], [-4.865, 9.257, 22.515], [-4.578, 14.162, 22.515], [-7.129, 11.219, 22.515], [-6.842, 16.124, 22.515], [-9.393, 13.181, 22.515], [-2.458, 9.748, 22.515], [0.093, 12.691, 22.515], [-4.722, 11.71, 22.515], [-2.171, 14.653, 22.515], [-6.986, 13.672, 22.515], [-4.435, 16.615, 22.515]]}, "structure_relaxed_by_DFT": {"cell_angstrom": [[5.101, 5.886, 0.0], [-6.792, 5.886, 0.0], [0.0, 0.0, 28.015]], "elements": ["Ta", "Ta", "N", "N", "N", "N", "N", "N", "Ta", "Ta", "Ta", "Ta", "Ta", "Ta", "N", "N", "N", "N", "N", "N", "Ta", "Ta", "Ta", "Ta", "Ta", "Ta", "N", "N", "N", "N", "N", "N", "Ta", "Ta", "Ta", "Ta", "Ta", "Ta", "N", "N", "N", "N", "N", "N", "Ta", "Ta", "Ta", "Ta", "Ta", "Ta", "N", "N", "N", "N", "N", "N", "Ta", "Ta", "Ta", "Ta", "Cr", "Cr", "Cr", "Cr", "Cr", "Cr", "Cr", "Cr", "Cr", "Cr", "Cr", "Cr", "Cr", "Cr", "Cr", "Cr", "Cr", "Cr", "Cr", "Cr", "Cr", "Cr", "Cr", "Cr", "Cr", "Cr", "Cr", "Cr", "Cr", "Cr", "Cr", "Cr", "Cr", "Cr", "Cr", "Cr", "Cr", "Cr", "Cr", "Cr", "Cr", "Cr", "Cr", "Cr", "Cr", "Cr", "Cr", "Cr"], "positions_angstrom": [[-2.614, 10.348, 6.257], [-1.768, 4.462, 6.257], [1.261, 1.68, 6.33], [0.416, 7.566, 6.33], [-1.729, 2.735, 5.5], [-2.574, 8.621, 5.5], [-3.124, 5.948, 6.574], [2.823, 5.948, 6.574], [-1.584, 7.543, 6.729], [-0.738, 1.657, 6.729], [0.792, 5.702, 6.825], [-5.154, 5.702, 6.825], [2.24, 2.652, 7.735], [1.394, 8.538, 7.735], [-1.734, 11.696, 8.11], [-0.888, 5.81, 8.11], [-2.775, 7.854, 8.535], [-1.929, 1.968, 8.535], [1.384, 4.321, 8.486], [-4.562, 4.321, 8.486], [-1.524, 9.669, 8.735], [-0.678, 3.783, 8.735], [3.004, 5.746, 8.731], [-2.943, 5.746, 8.731], [0.846, 0.976, 9.685], [0.0, 6.862, 9.685], [3.645, 4.21, 10.113], [-2.304, 4.211, 10.114], [-4.175, 6.238, 10.455], [1.765, 6.232, 10.448], [-0.019, 2.62, 10.461], [-0.859, 8.514, 10.471], [1.572, 4.081, 10.659], [-4.371, 4.09, 10.664], [-2.967, 8.018, 10.669], [-2.129, 2.128, 10.664], [-2.26, 11.099, 11.641], [-1.424, 5.221, 11.641], [-4.541, 8.479, 12.12], [1.409, 8.474, 12.121], [0.369, 4.569, 12.331], [-0.457, 10.483, 12.35], [-2.29, 6.919, 12.35], [3.63, 6.897, 12.331], [0.134, 2.441, 12.6], [-0.673, 8.334, 12.608], [-4.388, 6.401, 12.604], [1.557, 6.36, 12.6], [-3.646, 9.458, 13.705], [-2.852, 3.619, 13.704], [0.771, 0.954, 13.964], [-0.005, 6.783, 13.967], [-1.777, 8.821, 14.377], [-1.063, 2.926, 14.381], [2.206, 5.244, 14.38], [-3.752, 5.379, 14.376], [0.074, 4.697, 14.432], [-0.687, 10.623, 14.46], [-2.123, 6.714, 14.458], [3.796, 6.622, 14.431], [-3.714, 10.738, 16.522], [-0.843, 13.715, 15.724], [-5.839, 12.889, 15.732], [-3.274, 15.513, 16.525], [-8.226, 14.631, 16.429], [-5.57, 17.484, 16.428], [-1.33, 11.313, 16.856], [-3.755, 8.174, 16.68], [-3.447, 13.157, 16.933], [-6.018, 10.231, 16.936], [-5.805, 15.106, 16.68], [-8.146, 12.066, 16.857], [-2.406, 12.115, 18.884], [-4.916, 9.161, 18.805], [-4.666, 14.097, 18.804], [-7.199, 11.116, 18.885], [-6.925, 16.054, 18.786], [-9.45, 13.089, 18.786], [-2.54, 9.669, 18.802], [0.037, 12.62, 18.816], [-4.803, 11.654, 18.871], [-2.215, 14.563, 18.872], [-7.047, 13.606, 18.816], [-4.501, 16.521, 18.802], [-3.661, 10.646, 20.961], [-1.111, 13.589, 20.961], [-5.925, 12.608, 20.961], [-3.375, 15.551, 20.961], [-8.19, 14.57, 20.961], [-5.639, 17.513, 20.961], [-1.254, 11.136, 20.961], [-3.805, 8.193, 20.961], [-3.518, 13.098, 20.961], [-6.069, 10.155, 20.961], [-5.782, 15.06, 20.961], [-8.333, 12.117, 20.961], [-2.386, 12.117, 23.044], [-4.937, 9.174, 23.044], [-4.65, 14.079, 23.044], [-7.201, 11.136, 23.044], [-6.914, 16.041, 23.044], [-9.465, 13.098, 23.044], [-2.529, 9.665, 23.044], [0.021, 12.608, 23.044], [-4.793, 11.627, 23.044], [-2.243, 14.57, 23.044], [-7.057, 13.589, 23.044], [-4.507, 16.532, 23.044]]}, "notes_on_the_results": {"warnings": ["The first layer has been pulled out of shape. For 2 of its 12 Cr, the nearest atom of the film's other layers is 3.39 to 3.40 Å away, against 2.57 Å as it was laid. Parting the film just behind that layer wasn't calculated."]}, "run_times": ["search of a film's placings with PET-MAD (108 atoms): 101 s on 16 vCPUs (AMD EPYC).", "r²SCAN+rVV10 relaxation of a slab in our DFT code (108 atoms): 1,130 s on 60 vCPUs (AMD EPYC).", "r²SCAN+rVV10 relaxation of a slab in our DFT code, 5 runs (48 to 60 atoms): 44 to 649 s each on 16 vCPUs (AMD EPYC)."]}